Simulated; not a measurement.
{"step": "Mo(NH3)(PF3)4* → Mo(NH2)(PF3)4* + H*", "face": "β-Mo₂N(001)", "about": "Part of a network of reactions for the thermal atomic layer deposition of Mo2N on itself. The slab was cut from the crystal at rev-vdW-DF2's lattice (a = 4.244, c = 7.987 Å), and is 10.3 Å thick, with its lowest 67% of atoms held and Mo and N outermost. In rev-vdW-DF2 it had the lowest surface energy of 12 endings with the film's own formula, of 8 low-index faces that aren't polar, each in its smallest cell. In rev-vdW-DF2's tests of this slab with Cl, CO and an adatom, a finer k-mesh than the energies' moved an energy of adsorption by up to 0.03 eV (1.3%), a wider cell (where the site was the same) by 0.01 eV (0.4%), and more held layers by 0.01 eV (0.6%), where the percentages are of those energies' mean size. In rev-vdW-DF2 3.5% of the bulk crystal's phonon modes are imaginary, down to 125i cm⁻¹, so it may distort, though this slab didn't. By that functional's static energies this ending would take up more N wherever the film is stable, so a lone fragment here binds to a face that would probably be partly covered. Vibrations are taken on a rigid slab, so by the reduced mass the stretch of a bond to one of its N, other than H's, can be a quarter or more too low. The film is taken to be this form of the crystal, though it may grow in another, or be amorphous.", "method": "Plane-wave PAW DFT in our DFT code. rev-vdW-DF2 made the structures and vibrations, from starts that learned potentials proposed, and r²SCAN+rVV10, optB88-vdW and RPBE are single points on those structures. optB88-vdW is close kin to rev-vdW-DF2, so their agreement shows little, and RPBE has no dispersion, so it binds large fragments too weakly. A star marks what is adsorbed. Each fragment is alone in its cell on a clean face, where a film that grows is crowded and rough. Energies are electronic, with no zero-point energy unless they say so. The slab is Mo108N54, with its lowest 108 atoms held, in a cell of 1.62 nm² by 30 Å, with a dipole correction. Its k-mesh is 2×2 shifted for structures and 2×2 shifted for energies, which are extrapolated from a Gaussian smearing of 0.2 eV. Each energy had a search for lower electronic states. rev-vdW-DF2's also tested for a magnet, and the other methods have spin only where it found one. Wavenumbers are with the slab held still, so by the reduced mass the stretch of a bond to one of its atoms is too low, by up to about half where that atom is much the lighter. Reactants and products are each at their lowest found, and apart, from runs that aren't among those timed here. Atoms count as bonded within 1.22 times the sum of their covalent radii plus 0.1 Å, and hollows of different stacking aren't told apart.", "search": "The learned potential PET-MAD began 18 scans and 40 guesses with the bonds half made, and refined the lowest, which it also tried at 24 other places. Another learned potential climbed from 32 copies of the lowest tops. DFT tried 3 of the lowest paths, and a lower one may exist. Moves between sites and conformers are taken to be faster than the step. One calculator jumped between all these structures, which is the likely cause of any warning on its trajectory's energy.", "known_errors": ["Against 15 barriers of small molecules on Ru, Rh, Ir and NiAl, derived from measurements (three are those of functionals that match molecular beams, one of them RPBE), the mean absolute error was 0.41 eV (46% of the mean size) in rev-vdW-DF2, 0.50 (55%) in r²SCAN+rVV10, 0.35 (39%) in optB88-vdW and 0.16 (18%) in RPBE. On average rev-vdW-DF2 put the 7 from the gas 0.56 eV (77%) too low, the 5 splittings on the surface 0.29 eV (31%) too low and the 3 recombinations 0.28 eV (22%) too high. In rev-vdW-DF2, 29 differences between them of over 0.2 eV (0.87 on average) were 58% off, and 86% had the right sign. So rev-vdW-DF2 missed our pass mark (0.2 eV and 25%, with differences under 50% off and 85% right in sign). RPBE met it. Trends between faces are barely tested. No measured case had a halogen, a precursor or a large ligand, or was on Mo or a silicide.", "In all 26 whole reactions that were checked against tabulated enthalpies (of metal halides, carbonyls and RuO₄), all four methods put the way from the gaseous precursor to the film too far uphill, by a mean 1.6 to 1.9 eV a molecule (47% to 57% of the mean size). Their spread doesn't show this error, and how it's shared among the steps is unknown.", "A random 162 steps were searched again on PET-MAD alone, about three times as hard and from another seed. In rev-vdW-DF2 its top was over 0.1 eV lower (about 14% of a typical barrier) in 24, and that much higher in 11. Only 10 of the lower ones were converged saddles that lead to the products, and those were at most 0.5 eV lower.", "As a test of the program alone, VASP made r²SCAN+rVV10 single points on the same structures for 1099 steps of smaller fragments without spin. Its barriers differed from our DFT code's by a mean 0.004 eV (0.6% of their mean size), and by at most 0.03."], "outcome": "The top is a saddle that was converged on DFT's forces, with a negative curvature along its mode. DFT relaxations from its two sides gave the structures before and after it. Those could stop at 0.05 eV/Å, so either may be a shelf and no true minimum.", "top_above_the_reactants_eV": {"rev-vdW-DF2": 0.66, "r²SCAN+rVV10": 0.64, "optB88-vdW": 0.72, "RPBE": 1.04, "range": "0.40 eV, 52% of their mean size (0.08 eV without RPBE)"}, "reaction_energy_eV": {"rev-vdW-DF2": -1.74, "r²SCAN+rVV10": -1.93, "optB88-vdW": -1.59, "RPBE": -0.99, "range": "0.94 eV, 60% of their mean size (0.34 eV without RPBE)", "signs": "agree"}, "rates": {"about": "By transition-state theory, at kT/h over the highest in free energy of the top and the two sides, with no tunnelling, diffusion or count of equivalent paths. Where two fragments meet, a constant is per site, and is to be multiplied by both coverages. The adsorbate's atoms vibrate harmonically on a rigid slab, with imaginary modes and those under 50 cm⁻¹ raised to that, which understates the entropy of what is loosely bound.", "°C": [200, 300, 400], "forward": {"rev-vdW-DF2_zero_point_change_to_the_top_eV": -0.18, "rev-vdW-DF2_prefactor_over_the_top_at_300_°C_per_s": "1.6e+12", "log10_rate_constant_per_s": {"rev-vdW-DF2": [7.0, 7.9, 8.6], "r²SCAN+rVV10": [7.3, 8.2, 8.8], "optB88-vdW": [6.5, 7.5, 8.2], "RPBE": [3.0, 4.6, 5.8], "range": [4.3, 3.6, 3.0], "range_without_RPBE": [0.8, 0.7, 0.6]}}, "backward": {"rev-vdW-DF2_zero_point_change_to_the_top_eV": 0.01, "rev-vdW-DF2_prefactor_over_the_top_at_300_°C_per_s": "3.3e+13", "log10_rate_constant_per_s": {"rev-vdW-DF2": [-12.3, -7.8, -4.6], "r²SCAN+rVV10": [-14.0, -9.2, -5.8], "optB88-vdW": [-11.2, -6.9, -3.8], "RPBE": [-8.3, -4.5, -1.8], "range": [5.7, 4.7, 4.0], "range_without_RPBE": [2.8, 2.3, 2.0]}}}, "in_rev-vdW-DF2": {"apart": {"Mo(NH3)(PF3)4*": "Mo to 2 Mo; F to 1 Mo (×3)", "Mo(NH2)(PF3)4*": "Mo to 4 Mo and 1 N; P to 1 Mo (×2); F to 1 Mo (×3); P to 2 Mo; N to 1 Mo", "H*": "H to 4 Mo"}, "along_the_path": {"before": {"eV_against_the_top_on_the_structures_mesh": -0.47, "parting_N18–H21_Å": 1.03, "bonded": "Mo to 2 Mo; F to 1 Mo (×5)"}, "top": {"eV_against_the_top_on_the_structures_mesh": 0.0, "parting_N18–H21_Å": 1.32, "bonded": "Mo to 2 Mo; F to 1 Mo (×4); N to 1 Mo; H to 1 Mo"}, "after": {"eV_against_the_top_on_the_structures_mesh": -1.45, "parting_N18–H21_Å": 2.85, "bonded": "Mo to 2 Mo; F to 1 Mo (×4); N to 1 Mo; H to 3 Mo"}}, "at_the_top": {"bonds_to_the_slab_Å": {"Mo1–Mo(s)": [3.17, 3.34], "F5–Mo(s)": [2.43], "F8–Mo(s)": [2.28], "F16–Mo(s)": [2.37], "F17–Mo(s)": [2.41], "N18–Mo(s)": [2.35], "H21–Mo(s)": [1.93]}, "own_bonds_Å": {"Mo1–P3": 2.29, "F2–P3": 1.59, "P3–F4": 1.59, "P3–F5": 1.69, "Mo1–P7": 2.29, "F6–P7": 1.58, "P7–F8": 1.67, "P7–F9": 1.65, "Mo1–P11": 2.29, "F10–P11": 1.58, "P11–F12": 1.6, "P11–F13": 1.58, "Mo1–P15": 2.3, "F14–P15": 1.58, "P15–F16": 1.65, "P15–F17": 1.66, "Mo1–N18": 2.35, "N18–H21": 1.32}, "bader_charge_e": -1.07, "bader_charges_e": {"Mo1": 0.61, "F2": -0.8, "P3": 1.99, "F4": -0.79, "F5": -0.81, "F6": -0.78, "P7": 2.0, "F8": -0.8, "F9": -0.81, "F10": -0.79, "P11": 2.19, "F12": -0.8, "F13": -0.79, "F14": -0.78, "P15": 1.99, "F16": -0.81, "F17": -0.81, "N18": -1.09}, "work_function_eV": {"clean": 4.16, "with_it": 4.62}, "d_band_centre_of_the_bonded_atoms_when_clean_eV": -0.33, "largest_move_of_a_slab_atom_Å": 0.17, "wavenumbers_cm-1": "1108i 12 28 32 44 53 61 71 74 85 90 106 110 143 158 160 165 190 198 206 210 214 217 219 228 229 285 291 302 311 321 335 353 365 376 381 385 395 408 471 475 486 490 502 540 579 594 625 642 647 766 777 784 793 804 836 862 873 1127 1386 1527 3338 3425", "structure_Å": "Mo1 0.00 0.00 2.64; F2 -0.98 -3.22 3.14; P3 -1.47 -1.71 3.00; F4 -2.38 -1.70 4.31; F5 -2.81 -2.15 2.08; F6 -2.33 2.11 4.08; P7 -1.65 1.59 2.76; F8 -3.13 1.50 2.00; F9 -1.30 3.10 2.19; F10 0.80 -0.90 5.82; P11 0.23 0.26 4.91; F12 1.21 1.40 5.43; F13 -0.99 0.61 5.85; F14 2.43 -2.02 4.03; P15 1.77 -1.47 2.71; F16 1.64 -2.99 2.07; F17 3.24 -1.09 2.05; N18 1.44 1.79 2.14; H19 2.40 1.60 2.48; H20 1.08 2.54 2.74; H21 1.72 2.65 1.18; Mo(s) -0.87 -0.78 -0.30; Mo(s) 1.24 1.34 -0.15; Mo(s) -3.02 -2.88 -0.23; Mo(s) -3.12 1.32 -0.27; Mo(s) 1.23 -2.95 -0.26; Mo(s) 3.34 -0.84 -0.35"}}, "notes": ["Whatever has over nine atoms other than H is in a wider cell than the rest. Each energy is taken against its own cell's clean slab."], "run_times": ["a search for a fragment's poses with the learned potential PET-MAD (183 atoms): 3,730 s on 16 vCPUs (AMD EPYC).", "a search for a step's saddles with the learned potential PET-MAD (183 atoms): 3,530 s on 16 vCPUs (AMD EPYC).", "rev-vdW-DF2 search for a saddle and its ends in our DFT code, with the learned potential PET-MAD choosing the steps, 2 runs (183 atoms): 5,931 to 9,461 s each on 16 vCPUs (AMD EPYC, Intel Xeon).", "rev-vdW-DF2 relaxation of a slab in our DFT code (162 atoms): 446 s on 16 vCPUs (Intel Xeon).", "rev-vdW-DF2 single point on a slab in our DFT code, with a search for lower electronic states, 3 runs (162 to 183 atoms): 199 to 2,090 s each on 16 vCPUs (AMD EPYC, Intel Xeon).", "r²SCAN+rVV10 single point on a slab in our DFT code, with a search for lower electronic states, 2 runs (162 to 183 atoms): 519 to 581 s each on 16 vCPUs (Intel Xeon).", "optB88-vdW single point on a slab in our DFT code, with a search for lower electronic states, 2 runs (162 to 183 atoms): 121 to 218 s each on 16 vCPUs (AMD EPYC, Intel Xeon).", "RPBE single point on a slab in our DFT code, with a search for lower electronic states, 2 runs (162 to 183 atoms): 101 to 432 s each on 16 vCPUs (Intel Xeon).", "searches for saddles and their ends with a learned potential, and not DFT (183 atoms): 25 s on one shared H100.", "rev-vdW-DF2 force constants of an adsorbate by finite differences in our DFT code, 4 runs (183 atoms): 1,775 to 7,586 s each on 16 vCPUs (AMD EPYC, Intel Xeon)."]}